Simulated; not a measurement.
{"formula": "Ba2CoTiO6", "space_group": "C2/m", "property": "band gap and magnetic moments under pressure", "method": {"name": "r²SCAN+U (U = 2.3 eV on Co and 1.4 eV on Ti), from cells of slightly less and more volume with the shape and atoms relaxed, at 0 K", "program": "dft", "known_error": "In our tests of r²SCAN on nine mostly stiff crystals without moments, the gap's dE/d ln V was on average 1.0 eV from the measured one and its dE/dP 7 meV per GPa, though a soft crystal's error per GPa can be many times that, and those tests say nothing of a magnet's slopes."}, "notes": ["The remaining notes are on the crystal's structure and ground state.", "In our tests on oxides, the gap in r²SCAN with a U missed measured ones by 0.5 eV on average, and was about as often too wide as too narrow.", "r²SCAN+U can choose the wrong magnetic order, or give one to a crystal that really has none.", "With a U, an order of the d orbitals can distort a crystal far more than it really does."], "caution": "Some of these results are doubtful; see the notes after them.", "values": {"gap_slope_with_pressure_meV_per_GPa": null, "gap_slope_with_log_volume_eV": null, "least_direct_gap_slope_with_log_volume_eV": 0.48, "log_moment_slope_with_log_volume": 0.33, "hydrostatic_bulk_modulus_GPa": 121}, "structure": {"cell": {"a": 9.868, "b": 5.779, "c": 9.997, "beta": 110.73}, "sites": [["Ba", "4i", 0.1274, 0, 0.388], ["Ba", "4i", 0.2883, 0, 0.8565], ["Co", "2a", 0, 0, 0], ["Co", "2d", 0, 0.5, 0.5], ["Ti", "4i", 0.4051, 0, 0.2187], ["O", "4i", 0.1973, 0, 0.1265], ["O", "4i", 0.3956, 0, 0.6243], ["O", "8j", 0.0517, 0.2566, 0.8782], ["O", "8j", 0.1168, 0.2795, 0.6207]], "relaxed_in": "r²SCAN+U (U = 2.3 eV on Co and 1.4 eV on Ti)", "starting_structure": "a calculated one from the Alexandria database"}, "ground_state": {"method": "r²SCAN+U", "program": "dft", "energy_above_hull_meV_per_atom": 38, "band_gap_eV": 0.86, "magnetic_order": "antiferromagnetic", "kind_of_order_is_decided_in_this_method": false}, "notes_on_the_results": {"notes": ["With 2% less and more volume (steps of 0.02 in ln V), and the shape and atoms relaxed, in the same magnetic order, the pressure changes by +2.57 and −2.29 GPa, which is a bulk modulus of 121 GPa. Each 1% of volume changes a by 0.30%, b by 0.39% and c by 0.35%, and the angles too.", "The r²SCAN+U gap changes by −11 meV when squeezed and by +20 meV when stretched. Those make no single slope. The squeezed side alone gives a dE/d ln V of 0.56 eV and the stretched side 1.01, and neither counts as a result.", "The least direct gap changes by −6 meV when squeezed and by +13 meV when stretched, so its dE/d ln V is 0.48 eV and its dE/dP is −3.9 meV per GPa. The two sides differ, so that slope is rough.", "The integral of the spin density's size, which is 0.32 μB per atom, changes by −0.57% when squeezed and by +0.74% when stretched, so d ln m/d ln V is 0.33.", "A slope of under 1 eV in the volume is within the method's error, so even its sign is unsure.", "The remaining notes are on the crystal's structure and ground state.", "The crystal's relaxation began in space group R-3m with 20 atoms in the primitive cell, and didn't keep that symmetry."]}, "run_times": {"this_property": ["r²SCAN+U relaxation in a fixed cell, 11 runs (40 atoms, 80 k-points, spin-polarised): from 3.1 min (5 steps) to 11 min (15 steps) on 16 vCPUs (AMD EPYC), summing to 68 min.", "r²SCAN+U single point with band energies, 3 runs (40 atoms, 80 k-points, bands at 49 k-points, spin-polarised): 79 to 88 s each on 16 vCPUs (AMD EPYC), summing to 4.1 min.", "Together these used 19 vCPU-hours."]}}